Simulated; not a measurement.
{"formula": "Rb3CePu2S6", "space_group": "C2/m", "property": "Bader charges", "method": {"name": "r²SCAN+rVV10, with Bader's analysis of the density", "program": "our DFT code", "known_error": "In our tests on over 100 crystals, our DFT code's and VASP's mean charges of an element differed by 0.01 e in the median, and by about 0.3 e at most, in perchlorates, where our DFT code's match a calculation with all the electrons."}, "notes": ["A Bader charge is not an oxidation state: in a salt it's usually smaller, and in an alloy it also counts how the atoms share the space.", "Our own script averages the atoms' charges, and gives any maximum of the density on a bond between two like atoms of a non-metal or metalloid to those atoms.", "The values leave out spin–orbit coupling.", "The remaining notes are on the crystal's structure and ground state.", "r²SCAN leaves the 4f electron of trivalent Ce at the Fermi level, which can make an insulator a metal. A partly filled 4f shell has several states in r²SCAN, and a calculation can end in one that is up to 0.1 eV per atom above the lowest.", "A partly filled 5f shell has several states in r²SCAN, and a calculation can end in one that is up to 0.1 eV per atom above the lowest, with another gap and another ranking of the magnetic orders.", "r²SCAN puts the filled 5f levels of plutonium too high and the empty ones too low, so the real gap may be much wider than r²SCAN's.", "r²SCAN+rVV10 can choose the wrong magnetic order, or give one to a crystal that really has none."], "caution": "The crystal's structure or ground state is in some doubt; see the notes after the results.", "values": {"mean_charges_e": {"Rb": 0.8, "Ce": 1.87, "Pu": 1.84, "S": -1.32}, "mean_basin_volumes_Å3": {"Rb": 27.9, "Ce": 20.7, "Pu": 21.0, "S": 33.2}}, "structure": {"cell": {"a": 7.228, "b": 12.624, "c": 7.953, "beta": 107.79}, "sites": [["Rb", "2a", 0, 0, 0], ["Rb", "4g", 0, 0.3342, 0], ["Ce", "2d", 0, 0.5, 0.5], ["Pu", "4h", 0, 0.1667, 0.5], ["S", "4i", 0.2267, 0, 0.6964], ["S", "8j", 0.2343, 0.3313, 0.6966]], "relaxed_in": "r²SCAN+rVV10", "starting_structure": "a calculated one from the Alexandria database"}, "ground_state": {"method": "r²SCAN+rVV10", "program": "our DFT code", "energy_above_hull_meV_per_atom": 0, "magnetic_order": "ferromagnetic", "kind_of_order_is_decided_in_this_method": false}, "notes_on_the_results": {"notes": ["The remaining notes are on the crystal's structure and ground state.", "The ground state's moments on plutonium are the spins alone, without the orbital moments that spin–orbit coupling brings. The real moments on plutonium, and their order, may be quite different, or they may vanish.", "The magnetic order is undecided, since the states that were compared may fill their orbitals differently."]}, "run_times": {"this_property": ["Our DFT code, r²SCAN+rVV10 single point with Bader charges (12 atoms, 5×5×5 k-mesh, spin-polarised): 2.3 min on 16 vCPUs (Intel Xeon)."]}}